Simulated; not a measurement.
{"formula": "Ac(NO3)2Br", "space_group": "C2/c", "property": "orbital make-up of the electronic states", "method": {"name": "r²SCAN, with Löwdin's projections of the states", "program": "our DFT code", "known_error": "In our tests on 61 crystals, our DFT code and VASP agreed within 0.05 eV on a centre and 1 point on a share nine times in ten, but another choice of orbitals often changes a share by 10 to 60% of itself, and typically moves a centre by 0.1 eV, or by 0.3 for an early metal's d and 0.7 for a metal's p."}, "notes": ["Our DFT code projects the states on free atoms' orbitals, made orthogonal by Löwdin's method, and our own script averages over energy, so counts and shares are approximate.", "A shell's centre is the mean energy of the middle 80% of its filled states, over all its element's atoms, and its marks are the means around their 10% and 90% points. Its count includes its share of the bonds, so a formally empty shell has one too.", "What a shell has below the lowest energy that is counted, as in the 2s bands of N, O and F, is left out, so its count can be short.", "Energies are from the valence-band top, and states are counted down to −12 eV. A shell may have gaps between its marks, so its centre is a mean and needn't be a level. Weight in a distant band can pull a mark far out, and the centre too.", "The shares of the highest filled and the lowest empty state are means over any states that are degenerate with them. Those within 0.3 eV can differ, since a flatter band nearby can outweigh that state.", "The rest of the states lies in shells that aren't named, such as most elements' outer s, or in no orbital, as between the atoms. Most metals' empty p shells aren't projected on, so their neighbours' counts and shares take in part of that weight.", "The d shell of Ac is wide enough to take in part of the neighbours' states, so its weight in the filled states can be too high.", "The f shell of Ac is empty in the free atom, so its count is mixed in from other states, and its weight in the filled states depends much on the projection.", "These states are calculated without spin–orbit coupling, which would split Br 4p.", "The remaining notes are on the crystal's structure and ground state.", "The gap in r²SCAN is typically 20 to 30% too narrow, by our tests.", "With spin–orbit coupling a gap in r²SCAN is usually too narrow, so it needn't be nearer the real one than the gap without."], "values": {"filled_shells": {"Ac 6d": {"electrons_per_atom": 1.1, "centre_eV": -3.9, "lower_mark_eV": -9.7, "upper_mark_eV": -0.6}, "Ac 5f": {"electrons_per_atom": 0.4, "centre_eV": -3.23, "lower_mark_eV": -8.9, "upper_mark_eV": -0.2}, "N 2p": {"electrons_per_atom": 1.8, "centre_eV": -8.31, "lower_mark_eV": -8.7, "upper_mark_eV": -7.9}, "Br 4p": {"electrons_per_atom": 5.4, "centre_eV": -0.43, "lower_mark_eV": -1.7, "upper_mark_eV": -0.1}, "O 2p": {"electrons_per_atom": 4.4, "centre_eV": -3.73, "lower_mark_eV": -8.7, "upper_mark_eV": -1.1}}, "shares_within_0.3_eV_of_the_valence_band_top_percent": {"Br 4p": 87, "O 2p": 7, "Ac 6d": 2, "Ac 5f": 2, "the rest": 1}, "shares_within_0.3_eV_of_the_conduction_band_bottom_percent": {"O 2p": 51, "N 2p": 38, "Ac 6d": 5, "Ac 5f": 2, "Br 4p": 1, "the rest": 3}, "shares_of_the_highest_filled_state_percent": {"Br 4p": 87, "O 2p": 8, "Ac 5f": 2, "Ac 6d": 1, "N 2p": 1}, "shares_of_the_lowest_empty_state_percent": {"O 2p": 49, "N 2p": 39, "Ac 6d": 7, "Ac 5f": 2, "the rest": 3}}, "structure": {"cell": {"a": 6.244, "b": 11.637, "c": 8.845, "beta": 95.24}, "sites": [["Ac", "4e", 0, 0.0899, 0.25], ["N", "8f", 0.2467, 0.3692, 0.3476], ["Br", "4e", 0, 0.6286, 0.25], ["O", "8f", 0.1323, 0.2904, 0.3843], ["O", "8f", 0.1538, 0.0667, 0.5508], ["O", "8f", 0.2287, 0.1077, 0.7871]], "relaxed_in": "r²SCAN", "starting_structure": "a calculated one from the Alexandria database"}, "ground_state": {"method": "r²SCAN", "program": "our DFT code", "energy_above_hull_meV_per_atom": 16, "magnetic_order": "none"}, "run_times": {"this_property": ["Our DFT code, r²SCAN single point with density of states (20 atoms, 75 k-points, 700-point k-mesh for the density of states): 67 s on 16 vCPUs (Intel Xeon)."]}}